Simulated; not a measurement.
{"formula": "Mg2CuAg5", "space_group": "Pbam", "property": "plasma frequency and Fermi velocity", "method": {"name": "r²SCAN", "program": "The DFT code and BoltzTraP2 26.3.1", "known_error": "In our tests on 28 metals, its plasma frequencies missed the measured ones by 13% in the median and were mostly too high, most of all in the magnets Fe and FeSn, at 1.7 and 2.6 times the measured."}, "notes": ["BoltzTraP2 interpolated the bands from 13020 irreducible k-points. The sums over the Fermi surface are at 300 K, without spin–orbit coupling. The plasma frequency is Drude's, unscreened. All electrons are taken to have one mean free path λ, which isn't calculated. Correlations that make electrons heavier are left out."], "values": {"plasma_frequency_eV": 8.19, "rms_fermi_velocity_1e5_m_per_s": 12.4, "resistivity_times_mean_free_path_1e-16_ohm_m2": 9.38, "lowest_plasma_frequency_eV": 8.12, "highest_plasma_frequency_eV": 8.29, "resistivity_times_mean_free_path_along_best_axis_1e-16_ohm_m2": 9.16, "resistivity_times_mean_free_path_along_worst_axis_1e-16_ohm_m2": 9.54}, "structure": {"cell": {"a": 5.736, "b": 11.454, "c": 4.071}, "sites": [["Mg", "4g", 0.2443, 0.3755, 0], ["Cu", "2b", 0, 0, 0.5], ["Ag", "2d", 0, 0.5, 0.5], ["Ag", "4g", 0.2353, 0.119, 0], ["Ag", "4h", 0.0111, 0.7546, 0.5]], "relaxed_in": "r²SCAN", "starting_structure": "a calculated one from the Alexandria database"}, "ground_state": {"method": "r²SCAN", "program": "dft", "energy_above_hull_meV_per_atom": 41, "magnetic_order": "none"}, "notes_on_the_results": {"notes": ["The plasma frequency is 8.29 eV along c, 8.15 along b and 8.12 along a, with a root mean square of 8.19. On their own k-mesh, these sums have 0.28 states per eV and atom at the Fermi level.", "The resistivity times λ is 9.16 × 10⁻¹⁶ Ω m² along c, 9.46 along b and 9.54 along a, with a harmonic mean of 9.38."]}, "run_times": {"this_property": ["r²SCAN single point with band energies, 48 runs (16 atoms, 180 k-points): from 9 s (bands at 64 k-points) to 95 s (bands at 320 k-points) on 16 vCPUs, summing to 41 min.", "BoltzTraP2, band interpolation and Boltzmann transport, 5 runs (16 atoms, 10 bands): from 27 s (138 irreducible k-points) to 61 s (2,376 irreducible k-points) on 4 vCPUs (AMD EPYC), summing to 2.9 min.", "BoltzTraP2, band interpolation and Boltzmann transport, 2 runs (16 atoms, 10 bands): 3.7 min (6,335 irreducible k-points) and 11 min (13,020 irreducible k-points) on 32 vCPUs.", "Together these used 19 vCPU-hours."]}}